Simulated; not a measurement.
{"formula": "Sr6UO8", "space_group": "Fm-3m", "property": "magnetic ordering temperature, exchange couplings and magnons", "method": {"name": "r²SCAN+U (U = 1 eV on uranium) fit to collinear orders' energies, with a classical Monte Carlo", "program": "The DFT code and UppASD 6.0.2", "known_error": "Our tests had too few crystals with such spins to give its error."}, "notes": ["These values belong to the calculated collinear order, which may well not be the real one, and another order would have others.", "The couplings are from the energies of collinear orders, with the relaxed crystal held. 4 runs were made, in cells of up to 30 atoms. The k-meshes have 25 to 36 points. The order's distortion, which is averaged out of the structure, is left out of these runs too. It lowers the calculated order, so the model can understate that order's stability and its ordering temperature.", "The remaining notes are on the crystal's structure and ground state.", "The ground state's moments on uranium are the spins alone, without the orbital moments that spin–orbit coupling brings. The real moments on uranium, and their order, may be quite different, or they may vanish.", "In our tests on UO₂, CeO₂ and CeF₃, the gap in r²SCAN+U was about 1 to 3 eV too narrow (against the measured gaps in Chen and Kaltsoyannis, J. Phys. Chem. C 126, 11426, 2022; Lukens et al., Chemical Science, 2023; and Itoh et al., Journal of Luminescence, 2009).", "With spin–orbit coupling a gap in r²SCAN+U is usually too narrow, so it needn't be nearer the real one than the gap without.", "r²SCAN+U can choose the wrong magnetic order, or give one to a crystal that really has none."], "caution": "Some of these results are doubtful; see the notes after them.", "values": {"curie_temperature_K": null}, "structure": {"cell": {"a": 10.291}, "sites": [["Sr", "24d", 0, 0.25, 0.25], ["U", "4a", 0, 0, 0], ["O", "8c", 0.25, 0.25, 0.25], ["O", "24e", 0.2199, 0, 0]], "relaxed_in": "r²SCAN+U (U = 1 eV on uranium)", "starting_structure": "a calculated one from the Alexandria database"}, "ground_state": {"method": "r²SCAN+U", "program": "dft", "energy_above_hull_meV_per_atom": 42, "magnetic_order": "ferromagnetic", "kind_of_order_is_decided_in_this_method": false}, "notes_on_the_results": {"notes": ["The fit is too poor for any of the figures below to be given as a value. Such a misfit comes from couplings of more than two spins, from orbitals that are filled differently in different orders, or from longer couplings than could be fitted.", "They are fitted to E = −Σ J e·e over pairs of unit vectors, so a positive J favours parallel spins. There is 1 coupling, out to 7.3 Å, which takes in those of longer bonds. The fit misses the energies by 0.02 meV per spin, where those energies span 0.05 meV per spin. The spins are U 2.0 μB, by the orders' net moments. Spin–orbit coupling is left out, and the functional describes the f moments of U badly, so what follows may be far from the truth.", "No coupling reaches 0.01 meV, so its spins are as good as free, and there are no values.", "The remaining notes are on the crystal's structure and ground state.", "The magnetic order is undecided, since the lowest states are too close to rank with confidence. The spins lie 7.3 Å or more apart and hardly couple, so they would be paramagnetic at all but the lowest temperatures.", "The gap depends on the order: in r²SCAN+U and on the same k-points, another state, with opposed spins and no net moment, has a gap that is 0.08 eV wider.", "An order of the f orbitals strains the crystal by up to 0.3%, which is averaged out in the structure that is given."]}, "run_times": {"this_property": ["r²SCAN+U single point, 2 runs (30 atoms, 36 k-points, spin-polarised): 10 to 25 s each on 16 vCPUs.", "r²SCAN+U single point, 2 runs (30 atoms, 25 k-points, spin-polarised): 81 s to 1.9 min each on 4 vCPUs (Intel Xeon).", "Together these used 22 vCPU-minutes."]}}